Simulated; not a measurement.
{"property": "binding of a point defect to a dislocation", "host": "SiC", "host_structure": "4H", "dislocation": "basal 90° Shockley partial", "burgers_vector": "1/3⟨1-100⟩, 1.78 Å long", "line": "⟨11-20⟩", "glide_plane": "(0001)", "core": "Si core", "form": "glide set, with the double-period reconstruction", "defect": "B in place of Si", "series": ["Substitutes for Si, and its vacancy, at the basal 90° Shockley partial (Si core; double period) in 4H-SiC, by defect", "B in place of Si at the dislocations of 4H-SiC, by dislocation"], "definition": "The defect's energy in the perfect crystal less that at its best place found at the core, each over the same cell without it, so that a positive value means attraction. The defect is defined by the atoms added and removed, and may take any shape. The main value has the Fermi level at the middle of each method's own gap, and on each side the charge that HSE06 makes stable there, among those found. The cores' own bands keep their filling.", "cell": "A periodic cell of 896 atoms, 12.3 Å long along the line, has two straight dislocations of opposite sign, joined by a ribbon of single Shockley stacking fault. Each lies 19 Å from the nearest other, and the cell was strained to cancel its mean stress, except along the line. The two cores are chemically unlike. One dislocation takes the defect.", "method": "Plane-wave PAW DFT in our DFT code, at 0 K, with no vibrations or spin–orbit coupling. Every run has a cutoff of 330 eV (the middle of its fade, and below the program's default for many elements) and Gaussian smearing of 0.01 eV. r²SCAN relaxed the structures, at its own lattice. The values in HSE06 and a dielectric-dependent r²SCAN hybrid (15.1% exact exchange, which is 1/ε∞ in r²SCAN) are single points on those. Each supercell's energy follows our DFT code's search for lower electronic states, magnetic ones included. The reference is a perfect supercell of 896 atoms with the same length along the line. Forces are under 0.02 eV/Å, at the k-point (¼, ¼, ¼). Charged cells have Kumagai and Oba's correction, with r²SCAN's static permittivity (a mean of 10.0), and the two cells are aligned by the potential at the atoms farthest from the cores. A charge counts only where our own test finds its carriers bound to the defect, and not spread through the cell or along a core. A carrier that only a hybrid's own relaxation would trap is missed.", "search": "At the core the learned potential PET-MAD made 64 relaxations, from unlike sites and from random leaps. At each charge of the main search another learned potential relaxed 43 starts. DFT relaxed 31 structures: the lowest of those and some sites picked for their strain or bonding, and at other charges its own lowest and some with a bond opened. The perfect crystal was searched likewise, with 9 in DFT.", "known_errors": "This kind of calculation missed its small check against measurements. In Si, r²SCAN binds neutral O 44% and neutral B 90% more strongly than measured, and neutral Au 53% more weakly, though measurements average over sites. A weaker check of sites, mostly against images of nitride alloys, passed with 9 of 10: in eight cases in GaN, AlN and diamond (four from one experiment) r²SCAN puts the solute on the observed side of the core, as its size alone would, and in GaN it picks the dislocation that gathers more Al, but not the one that gathers more Mg. Binding energies in other hosts, and the charge levels, are unchecked. In 15 repeats, a cell with 1.8 times the atoms changed r²SCAN's binding by 0.025 eV (3%) on average, and by up to 0.08 eV (20%) for a charged dopant in GaAs. In 5, a longer line changed it by 0.016 eV (1%) on average. In 29 random cases, two searches from different seeds, one twice as wide and neither with exchanges of atoms, gave main values within 0.05 eV in 25. For a vacancy and an interstitial in SiC they differed by 0.6 and 0.7 eV (19 and 66%). In 6 cases the energy at some charge differed by over 0.1 eV, so the other charges and the levels are less sure. On 67 bindings in 14 semiconductors, r²SCAN in VASP differed by 0.024 eV (2%) on average, and at most by 0.18 eV (43%), for Cu in InP. That leaves out five in which VASP ended in another spin state, and those in which it gave no value. In 58 tests of r²SCAN, PBEsol and RPBE on small cells, these settings gave forces within 0.5% of those at 600 eV with the default cores.", "charge": {"at_the_core": 1, "in_the_perfect_crystal": -1}, "binding_energy_eV": {"r²SCAN": 0.8, "HSE06": 0.99, "dielectric-dependent r²SCAN hybrid": 0.93}, "agreement": "All find attraction. They span 0.19 eV, or 21% of their mean size.", "by_charge": {"+3": {"r²SCAN at the core": "3 C at 1.59–1.64 Å, 0.0 μB, but not stable while the clean core is neutral, so the core itself may hold these carriers", "r²SCAN in the perfect crystal": "not calculated"}, "+2": {"r²SCAN at the core": "3 C at 1.60–1.62 Å, 1.0 μB, but not stable while the clean core is neutral, so the core itself may hold these carriers", "r²SCAN in the perfect crystal": "not calculated"}, "+1": {"r²SCAN at the core": "3 C at 1.61–1.62 Å, 0.0 μB", "r²SCAN in the perfect crystal": "leaves holes in a band"}, "0": {"r²SCAN at the core": "3 C at 1.61–1.62 Å, 1.0 μB", "r²SCAN in the perfect crystal": "4 C at 1.75–1.78 Å, 0.9 μB", "binding_eV": {"r²SCAN": 1.94, "HSE06": 2.2}}, "−1": {"r²SCAN at the core": "3 C + 1 Si at 1.71–2.17 Å, 0.0 μB", "r²SCAN in the perfect crystal": "4 C at 1.76–1.78 Å, 0.0 μB", "binding_eV": {"r²SCAN": 0.61, "HSE06": 0.6}}}, "charge_levels": {"about": "Transitions between the charges that count, in eV above the perfect crystal's valence edge, so with no shallow, hydrogen-like ones. HSE06 has only the charges that r²SCAN makes stable, or nearly so, in or near its gap, at the core or in the crystal. The core's are given only within the window in which the clean core stays neutral, as judged by the clean array's bands and by opening a bond to trap two carriers.", "r²SCAN": {"crystal's_gap": 2.61, "in_the_perfect_crystal": {"0/−1": 0.12}, "window": [0.48, 2.4], "at_the_core": {"+1/0": 1.36, "0/−1": 1.44}, "binding_eV_with_the_Fermi_level_at_the_window's_ends": [2.45, 0.61]}, "HSE06": {"crystal's_gap": 3.14, "in_the_perfect_crystal": {"0/−1": 0.15}, "window": [0.6, 2.91], "at_the_core": {"+1/−1": 1.76}, "binding_eV_with_the_Fermi_level_at_the_window's_ends": [2.93, 0.6]}}, "by_place": {"about": "r²SCAN's binding at each unlike place that it relaxed, with the charge −1 there and in the perfect crystal. The crystal has hexagonal and cubic sites, and the reference is the lower, so a place of the other sort includes their difference.", "columns": ["x from the core's middle (Å)", "y", "the clean site's volume (% over the crystal's)", "nearest atoms", "binding (eV)"], "rows": [[0.4, 0.7, 11.1, "3 C + 1 Si at 1.71–2.17 Å", 0.61], [-2.4, 0.7, 14.5, "3 C + 1 Si at 1.71–2.14 Å", 0.61], [-0.3, 0.7, 11.0, "3 C + 1 Si at 1.71–2.16 Å", 0.6], [1.8, 3.1, -5.3, "4 C at 1.72–1.77 Å", 0.4], [5.4, 10.5, 0.2, "4 C at 1.76 Å", 0.08, "between the dislocations"], [2.9, 0.7, -4.0, "3 C at 1.62 Å", 0.0], [-2.8, 0.7, 14.5, "3 C at 1.61–1.62 Å", -0.24], [2.8, 0.7, 12.3, "3 C at 1.61–1.62 Å", -0.3]]}, "structures_in_r²SCAN": {"about": "Of the main states. Atoms are given in Å from the guest, with z along the line, and at the core y normal to (0001). The crystal's nearest neighbours are 1.89 Å apart. A Löwdin charge depends on its basis, and suits only a comparison of the two places.", "clean_core": {"period_ang": 6.16, "in_6.16_ang_of_line": {"rings_of_3_4_5_or_7_atoms": {"5": 4, "7": 8}, "atoms_without_their_four_usual_neighbours": {"Si bonded to 3 C and 1 Si": 4}}, "shortest_and_longest_bonds_ang": {"Si–C": [1.83, 2.04], "Si–Si": [2.33, 2.33]}, "least_and_greatest_bond_angle_deg": [94, 134]}, "at_the_core": {"ang_from_the_core's_middle": 2.9, "side": "the extra half-plane's (compressed)", "clean_site's_Voronoi_volume_percent_over_the_crystal's": -4.0, "clean_site's_neighbours": {"C": 4}, "electron's_potential_energy_at_the_clean_site_over_the_far_atoms'_eV": 0.14, "nearest_atoms": "3 C at 1.61–1.62 Å", "ang_off_its_site": 0.48, "host_atoms_that_moved_over_0.3_bonds": 1, "Lowdin_charge_e": 0.18, "moment_added_to_the_cell_muB": 0.0, "charge_correction_eV": 0.07, "atoms": ["B 0.00 0.00 0.00", "C 0.40 -0.78 1.35", "C -0.19 1.60 0.05", "C 0.16 -0.75 -1.43", "Si 2.17 -0.22 -1.51", "Si 2.21 -0.25 1.53", "Si 1.56 2.29 0.05", "Si -0.98 2.33 -1.48", "Si -0.40 -0.10 2.90", "Si -1.02 2.34 1.59", "Si -2.71 -0.10 -1.38", "Si -0.04 -2.68 -1.47", "Si 0.01 -2.68 1.53", "C 3.02 -0.90 0.00", "Si -2.55 -0.09 1.91", "Si -0.35 -0.05 -3.16", "C 2.38 1.65 -1.50", "C -3.15 -0.85 0.22", "C 2.39 1.64 1.58"]}, "in_the_perfect_crystal": {"nearest_atoms": "4 C at 1.76–1.78 Å", "ang_off_its_site": 0.0, "host_atoms_that_moved_over_0.3_bonds": 0, "Lowdin_charge_e": 0.1, "moment_added_to_the_cell_muB": 0.0, "charge_correction_eV": 0.07, "atoms": ["B 0.00 0.00 0.00", "C 1.66 -0.59 0.00", "C -0.83 -0.59 1.44", "C -0.83 -0.59 -1.44", "C 0.00 1.78 0.00", "Si 2.62 0.00 1.51", "Si 2.62 0.00 -1.51", "Si -2.62 0.00 1.51", "Si -2.62 0.00 -1.51", "Si 1.75 -2.47 0.00", "Si -0.88 -2.47 -1.52", "Si -0.88 -2.47 1.52", "Si 0.00 0.00 3.03", "Si 1.74 2.48 0.00", "Si -0.87 2.48 -1.51", "Si 0.00 0.00 -3.03", "Si -0.87 2.48 1.51"]}}, "run_times": ["r²SCAN relaxation of the host alone in the dipole's cell, with a search for lower electronic states, in our DFT code (896 atoms): 516 s on 32 vCPUs (AMD EPYC).", "a search of a defect's sites and shapes, with the learned potential PET-MAD, 2 runs (896 atoms): 302 to 305 s each on 16 vCPUs (AMD EPYC, Intel Xeon).", "r²SCAN relaxation of the defect in the dipole's cell, with a search for lower electronic states, in our DFT code, 25 runs (896 atoms): 597 to 2,951 s each on 32 vCPUs (AMD EPYC, Intel Xeon).", "relaxations with a learned potential, and not DFT, 8 runs (896 atoms): 9 to 24 s each on one shared H100.", "r²SCAN relaxation of the defect in the dipole's cell, with a search for lower electronic states, in our DFT code, 6 runs (896 atoms): 35 to 93 s each on one H100.", "r²SCAN relaxation of the host after the guest has left, in the dipole's cell, with a search for lower electronic states, in our DFT code, 2 runs (896 atoms): 808 to 854 s each on 32 vCPUs (AMD EPYC, Intel Xeon).", "r²SCAN relaxation of the host after the guest has left, in the dipole's cell, with a search for lower electronic states, in our DFT code, 6 runs (896 atoms): 34 to 46 s each on one H100.", "HSE06 single point of the defect in the dipole's cell, with a search for lower electronic states, in our DFT code, 2 runs (896 atoms): 64 to 67 s each on one H100.", "HSE06 single point of the host alone in the dipole's cell, with a search for lower electronic states, in our DFT code (896 atoms): 58 s on one H200.", "HSE06 single point of the defect in the dipole's cell, with a search for lower electronic states, in our DFT code, 4 runs (896 atoms): 55 to 57 s each on one H200.", "r²SCAN relaxation of carriers that the clean core traps, in the dipole's cell, with a search for lower electronic states, in our DFT code, 2 runs (896 atoms): 600 to 648 s each on 32 vCPUs (AMD EPYC).", "HSE06 single point of carriers that the clean core traps, in the dipole's cell, with a search for lower electronic states, in our DFT code (896 atoms): 62 s on one H200.", "dielectric-dependent r²SCAN hybrid single point of the defect in the dipole's cell, with a search for lower electronic states, in our DFT code (896 atoms): 79 s on one H200.", "dielectric-dependent r²SCAN hybrid single point of the host alone in the dipole's cell, with a search for lower electronic states, in our DFT code (896 atoms): 86 s on one H100.", "r²SCAN relaxation of the host alone in the perfect supercell, with a search for lower electronic states, in our DFT code (896 atoms): 455 s on 32 vCPUs (AMD EPYC).", "r²SCAN relaxation of the defect in the perfect supercell, with a search for lower electronic states, in our DFT code, 9 runs (896 atoms): 890 to 1,501 s each on 32 vCPUs (AMD EPYC, Intel Xeon).", "HSE06 single point of the defect in the perfect supercell, with a search for lower electronic states, in our DFT code, 2 runs (896 atoms): 65 to 68 s each on one H200.", "HSE06 single point of the host alone in the perfect supercell, with a search for lower electronic states, in our DFT code (896 atoms): 61 s on one H200.", "dielectric-dependent r²SCAN hybrid single point of the defect in the perfect supercell, with a search for lower electronic states, in our DFT code (896 atoms): 78 s on one H200.", "dielectric-dependent r²SCAN hybrid single point of the host alone in the perfect supercell, with a search for lower electronic states, in our DFT code (896 atoms): 88 s on one H100."]}